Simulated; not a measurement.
{"formula": "Ba2RhNbO6", "space_group": "Fm-3m", "property": "electric field gradients and quadrupole couplings", "method": {"name": "r²SCAN", "program": "dft", "known_error": "In our tests on 74 crystals, 83 quadrupole couplings of various elements lay typically 10% from the measured ones, and within 25% four times in five, though small ones can be far off."}, "notes": ["The gradients are for atoms at rest. Vzz is the tensor's principal value of largest size. A coupling is the size of eQVzz/h, for the isotope's tabulated quadrupole moment Q (Stone, IAEA, INDC(NDS)-0833, 2021).", "The remaining notes are on the crystal's structure and ground state.", "In our tests on compounds of Rh, Ir, Pd, Pt or Au with oxygen or a halogen, the gap in r²SCAN was typically 30 to 50% narrower than HSE06's, which may itself be too wide."], "caution": "The crystal's structure or ground state is in some doubt; see the notes after the results.", "structure": {"cell": {"a": 8.098}, "sites": [["Ba", "8c", 0.25, 0.25, 0.25], ["Rh", "4a", 0, 0, 0], ["Nb", "4b", 0.5, 0.5, 0.5], ["O", "24e", 0.254, 0, 0]], "relaxed_in": "r²SCAN", "starting_structure": "a calculated one from the Alexandria database"}, "values": {"sites": {"Ba": {"Vzz_1e21_V_per_m2": 0.0}, "Rh": {"Vzz_1e21_V_per_m2": 0.0}, "Nb": {"Vzz_1e21_V_per_m2": 0.0}, "O": {"Vzz_1e21_V_per_m2": 8.16, "asymmetry": 0.0, "Vzz_axis": "along ⟨100⟩ (along its bonds to Nb and Rh)", "isotope": "17O", "quadrupole_coupling_size_MHz": 5.05, "highest_NQR_line_MHz": 1.51}}}, "ground_state": {"method": "r²SCAN", "program": "dft", "energy_above_hull_meV_per_atom": 12, "magnetic_order": "none"}, "notes_on_the_results": {"notes": ["Among the atoms of O, Vzz lies along 3 different directions.", "By Löwdin's projections, O's p orbital along the axis of Vzz holds 1.52 electrons, and the two across it 1.71 each on average. These counts move charge from anions to cations, so they compare only between sites with like neighbours, and to about 0.03 electron. In our tests an imbalance of under 0.2 electron followed the gradient poorly.", "The remaining notes are on the crystal's structure and ground state.", "The crystal lies 12 meV per atom above another structure of this formula, one built by analogy with a form of Ba₂CrNbO₆, in space group P6_3/mmc."]}, "run_times": {"this_property": ["r²SCAN single point with electric field gradients (10 atoms, 7×7×7 k-mesh): 6 s on 4 vCPUs (AMD EPYC).", "r²SCAN single point (10 atoms, 7×7×7 k-mesh): 6 s on 4 vCPUs (AMD EPYC).", "Together these used 48 vCPU-seconds."]}}